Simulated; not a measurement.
{"series": "A free film of a compound in the phase polar orthorhombic (Pca2₁) with (001) faces, 6 layers of cations thick, at its crystal's own lattice, with 2 × (O added as a peroxide) on each face of the cell", "what_changes": "the compound", "about": "These values are gathered from the members' own records, and the series may have further members that aren't given here. A pair of members is compared in the methods that have both. The methods disagree on it if two put it in opposite orders, each by more than any stated margin, and it's otherwise too close to tell if one is within that margin. Signs are counted likewise. A percentage is null where the mean size is within the margin. Agreement between methods doesn't show that they're right.", "quantities": [{"quantity": "the film's energy over the compound's usual crystal, against free O2 at 0 K, in meV per cation", "methods_and_checks": ["Single points, in VASP unless another code is named, on r²SCAN+rVV10 structures that the learned potential PET-MAD searched, at 0 K with static nuclei. One-shot HSE06 is HSE06's energy and levels on r²SCAN+rVV10's orbitals, without self-consistency. It hasn't been checked against measurements. A search with twice the effort, from another seed, found a lower form, by over 0.02 J/m², in 3 of 34 films with an ending or moved ions that keep their phase. The largest gain was 0.09 J/m², or 8% of their mean surface energy. The records give the forms so found, but a film with no such start may have missed as much."], "members": [{"member": "HfO2", "note": "It has left its phase, as it was cut.", "r²SCAN+rVV10": 636.0, "r²SCAN": 599.4, "PBEsol": 530.7, "LDA": 509.7, "one-shot HSE06": 603.3, "HSE06": 599.8}, {"member": "ZrO2", "note": "It has left its phase, as it was cut.", "r²SCAN+rVV10": 588.0, "r²SCAN": 554.1, "PBEsol": 484.5, "LDA": 466.1, "one-shot HSE06": 559.8, "HSE06": 555.5}, {"member": "Hf0.5Zr0.5O2", "note": "It has left its phase, as it was cut.", "r²SCAN+rVV10": 610.7, "r²SCAN": 575.5, "PBEsol": 506.6, "LDA": 486.9, "one-shot HSE06": 580.4, "HSE06": 576.5}], "agreement": {"margin": 3.0, "all methods": {"on_each_member's_sign": {"agree": 3, "disagree": 0}, "on_each_pair's_order": {"agree": 3, "disagree": 0}}, "r²SCAN against r²SCAN+rVV10": {"on_each_member's_sign": {"agree": 3, "disagree": 0}, "on_each_pair's_order": {"agree": 3, "disagree": 0}, "mean_difference": -35.2, "mean_absolute_difference_as_percent_of_the_mean_size": 5.8, "mean_absolute_difference_in_changes_between_members_as_percent_of_their_mean_size": 5.6}, "PBEsol against r²SCAN+rVV10": {"on_each_member's_sign": {"agree": 3, "disagree": 0}, "on_each_pair's_order": {"agree": 3, "disagree": 0}, "mean_difference": -104.0, "mean_absolute_difference_as_percent_of_the_mean_size": 17.1, "mean_absolute_difference_in_changes_between_members_as_percent_of_their_mean_size": 3.7}, "LDA against r²SCAN+rVV10": {"on_each_member's_sign": {"agree": 3, "disagree": 0}, "on_each_pair's_order": {"agree": 3, "disagree": 0}, "mean_difference": -124.0, "mean_absolute_difference_as_percent_of_the_mean_size": 20.3, "mean_absolute_difference_in_changes_between_members_as_percent_of_their_mean_size": 9.2}, "one-shot HSE06 against r²SCAN+rVV10": {"on_each_member's_sign": {"agree": 3, "disagree": 0}, "on_each_pair's_order": {"agree": 3, "disagree": 0}, "mean_difference": -30.4, "mean_absolute_difference_as_percent_of_the_mean_size": 5.0, "mean_absolute_difference_in_changes_between_members_as_percent_of_their_mean_size": 9.4}, "HSE06 against r²SCAN+rVV10": {"on_each_member's_sign": {"agree": 3, "disagree": 0}, "on_each_pair's_order": {"agree": 3, "disagree": 0}, "mean_difference": -34.3, "mean_absolute_difference_as_percent_of_the_mean_size": 5.6, "mean_absolute_difference_in_changes_between_members_as_percent_of_their_mean_size": 7.7}}}, {"quantity": "the film's gap, in eV", "methods_and_checks": ["Single points, in VASP unless another code is named, on r²SCAN+rVV10 structures that the learned potential PET-MAD searched, at 0 K with static nuclei. One-shot HSE06 is HSE06's energy and levels on r²SCAN+rVV10's orbitals, without self-consistency. The crystals' ionisation energies in HSE06, one-shot or self-consistent, against 9 from photoemission on oxides and GaN: 7% off on average (our mark is 10%), and 3 are too large in size; the changes between them are 71% off (mark 50%), and 24 of 27 go the right way. This missed our marks. A search with twice the effort, from another seed, found a lower form, by over 0.02 J/m², in 3 of 34 films with an ending or moved ions that keep their phase. The largest gain was 0.09 J/m², or 8% of their mean surface energy. The records give the forms so found, but a film with no such start may have missed as much. One-shot gaps are wider than self-consistent ones by 10% in TiO2, 32% in CeO2, and within 5% of them in our other compounds that had both."], "members": [{"member": "HfO2", "note": "It has left its phase, as it was cut.", "r²SCAN+rVV10": 3.64, "one-shot HSE06": 5.0, "HSE06": 4.84}, {"member": "ZrO2", "note": "It has left its phase, as it was cut.", "r²SCAN+rVV10": 3.28, "one-shot HSE06": 4.61, "HSE06": 4.45}, {"member": "Hf0.5Zr0.5O2", "note": "It has left its phase, as it was cut.", "r²SCAN+rVV10": 3.29, "one-shot HSE06": 4.71, "HSE06": 4.57}], "agreement": {"margin": 0.05, "all methods": {"on_each_member's_sign": {"agree": 3, "disagree": 0}, "on_each_pair's_order": {"agree": 2, "disagree": 0, "too_close_to_tell": 1}}, "one-shot HSE06 against r²SCAN+rVV10": {"on_each_member's_sign": {"agree": 3, "disagree": 0}, "on_each_pair's_order": {"agree": 2, "disagree": 0, "too_close_to_tell": 1}, "mean_difference": 1.37, "mean_absolute_difference_as_percent_of_the_mean_size": 40.3, "mean_absolute_difference_in_changes_between_members_as_percent_of_their_mean_size": 25.0}, "HSE06 against r²SCAN+rVV10": {"on_each_member's_sign": {"agree": 3, "disagree": 0}, "on_each_pair's_order": {"agree": 2, "disagree": 0, "too_close_to_tell": 1}, "mean_difference": 1.22, "mean_absolute_difference_as_percent_of_the_mean_size": 35.7, "mean_absolute_difference_in_changes_between_members_as_percent_of_their_mean_size": 30.6}}}, {"quantity": "the vacuum's level beside the polarisation's negative face, over that beside its positive one, in eV", "methods_and_checks": ["Single points, in VASP unless another code is named, on r²SCAN+rVV10 structures that the learned potential PET-MAD searched, at 0 K with static nuclei. One-shot HSE06 is HSE06's energy and levels on r²SCAN+rVV10's orbitals, without self-consistency. It hasn't been checked against measurements. A search with twice the effort, from another seed, found a lower form, by over 0.02 J/m², in 3 of 34 films with an ending or moved ions that keep their phase. The largest gain was 0.09 J/m², or 8% of their mean surface energy. The records give the forms so found, but a film with no such start may have missed as much."], "members": [{"member": "HfO2", "note": "It has left its phase, as it was cut.", "r²SCAN+rVV10": 0.0, "r²SCAN": 0.0, "PBEsol": 0.0, "LDA": 0.0}, {"member": "ZrO2", "note": "It has left its phase, as it was cut.", "r²SCAN+rVV10": 0.01, "r²SCAN": 0.01, "PBEsol": 0.01, "LDA": 0.01}, {"member": "Hf0.5Zr0.5O2", "note": "It has left its phase, as it was cut.", "r²SCAN+rVV10": -0.02, "r²SCAN": -0.02, "PBEsol": -0.02, "LDA": -0.02}], "agreement": {"margin": 0.05, "all methods": {"on_each_member's_sign": {"agree": 0, "disagree": 0, "too_close_to_tell": 3}, "on_each_pair's_order": {"agree": 0, "disagree": 0, "too_close_to_tell": 3}}, "r²SCAN against r²SCAN+rVV10": {"on_each_member's_sign": {"agree": 0, "disagree": 0, "too_close_to_tell": 3}, "on_each_pair's_order": {"agree": 0, "disagree": 0, "too_close_to_tell": 3}, "mean_difference": 0.0, "mean_absolute_difference_as_percent_of_the_mean_size": null, "mean_absolute_difference_in_changes_between_members_as_percent_of_their_mean_size": null}, "PBEsol against r²SCAN+rVV10": {"on_each_member's_sign": {"agree": 0, "disagree": 0, "too_close_to_tell": 3}, "on_each_pair's_order": {"agree": 0, "disagree": 0, "too_close_to_tell": 3}, "mean_difference": 0.0, "mean_absolute_difference_as_percent_of_the_mean_size": null, "mean_absolute_difference_in_changes_between_members_as_percent_of_their_mean_size": null}, "LDA against r²SCAN+rVV10": {"on_each_member's_sign": {"agree": 0, "disagree": 0, "too_close_to_tell": 3}, "on_each_pair's_order": {"agree": 0, "disagree": 0, "too_close_to_tell": 3}, "mean_difference": 0.0, "mean_absolute_difference_as_percent_of_the_mean_size": null, "mean_absolute_difference_in_changes_between_members_as_percent_of_their_mean_size": null}}}]}